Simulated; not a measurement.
{"formula": "Hf2V3Cr", "space_group": "R-3m", "property": "Bader charges", "method": {"name": "r²SCAN, with Bader's analysis of the density", "program": "our DFT code", "known_error": "In our tests on over 100 crystals, our DFT code's and VASP's mean charges of an element differed by 0.01 e in the median, and by about 0.3 e at most, in perchlorates, where our DFT code's match a calculation with all the electrons."}, "notes": ["A Bader charge is not an oxidation state: in a salt it's usually smaller, and in an alloy it also counts how the atoms share the space.", "Our own script averages the atoms' charges, and gives any maximum of the density on a bond between two like atoms of a non-metal or metalloid to those atoms.", "Electrons between the atoms, as in an electride, count as an atom's unless the density has a maximum there.", "The values leave out spin–orbit coupling.", "The remaining notes are on the crystal's structure and ground state.", "r²SCAN puts the magnetic metals Cr, Fe and Co too low in energy beside many of their compounds, so one that has been made can seem unstable, most of all where that element is among its competing phases.", "r²SCAN can give a metal moments that are too large, or that the real one lacks, and can choose the wrong order."], "structure": {"cell": {"a": 5.195, "c": 12.655}, "sites": [["Hf", "6c", 0, 0, 0.3752], ["V", "9d", 0.5, 0, 0.5], ["Cr", "3a", 0, 0, 0]], "relaxed_in": "r²SCAN", "starting_structure": "a calculated one from the Alexandria database"}, "values": {"mean_charges_e": {"Hf": 0.99, "V": -0.33, "Cr": -1.0}, "mean_basin_volumes_Å3": {"Hf": 16.5, "V": 15.9, "Cr": 17.9}}, "ground_state": {"method": "r²SCAN", "program": "our DFT code", "energy_above_hull_meV_per_atom": 10, "magnetic_order": "ferrimagnetic"}, "run_times": {"this_property": ["Our DFT code, r²SCAN single point with Bader charges (6 atoms, 1,024 k-points, spin-polarised): 83 s on 4 vCPUs (AMD EPYC)."]}}